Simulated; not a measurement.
{"material": "Tl(0001) on PtCoO₂(01−12) (delafossite structure)", "family": "metal films on metallic oxides", "design": {"metal": "Tl(0001)", "substrate": "PtCoO2(01-12)"}, "interface": "Tl(0001) on PtCoO₂(01−12) (delafossite structure)", "metal_structure": "hcp", "model": "A clean film on a clean face, at 0 K. It is strained to a common cell with at least six of its atoms to a layer, and never to a smaller one or a multiple of that, even where the two lattices match, so it usually meets the face at many different sites. The work of adhesion is the work to part them, or twice the metal's surface energy if that is less. The contact angle follows from it by the Young–Dupré equation.", "method": "r²SCAN+rVV10 with PAW at 450 eV, in the DFT code. The learned potential PET-MAD searched for the face's reconstruction and the film's placing, and DFT relaxed the lowest that it found, with the ceramic's lower half held and the film's outer layers rigid. There is no dipole correction. Each material's crystal and surface energy, and an insulator's band edges, were calculated once beforehand, and aren't among this design's timed runs.", "check_against_measurements": {"summary": "No measurement of wetting was found for these crystals, so the values are unchecked. On insulating oxides and halides, the same method's changes were 0.73 J/m² off, against 0.84 for predicting none.", "properties": {}}, "known_limit": "There is no Hubbard U, and no spin unless the metal is a magnet, so the oxide's metal ions at the cut face may be poorly described.", "work_of_adhesion_J_per_m2": 0.94, "work_to_part_J_per_m2": 1.25, "work_to_part_before_sides_relax_J_per_m2": 1.48, "work_to_part_by_PET_MAD_J_per_m2": 1.06, "given_back_as_sides_relax_J_per_m2": {"film": 0.15, "ceramic": 0.08}, "contact_angle_degrees": 0, "metal_surface_energy_J_per_m2": 0.47, "ceramic_surface_energy_mean_of_both_faces_J_per_m2": 1.89, "first_layer_above_highest_ceramic_atom_angstrom": 2.02, "first_layer_to_nearest_ceramic_atom": {"Tl–O": {"least_angstrom": 2.44, "mean_angstrom": 2.76, "film_atoms": 8, "film_atoms_near_the_least": 4, "near_means_within_angstrom": 0.35}, "Tl–Co": {"least_angstrom": 2.74, "mean_angstrom": 3.11, "film_atoms": 8, "film_atoms_near_the_least": 4, "near_means_within_angstrom": 0.35}, "Tl–Pt": {"least_angstrom": 3.0, "mean_angstrom": 3.12, "film_atoms": 8, "film_atoms_near_the_least": 8, "near_means_within_angstrom": 0.35}}, "in_the_top_angstrom_of_a_cell_of_the_bare_face": "1 O, 1 Co and 1 Pt", "area_angstrom2": 86.3, "film_principal_strains": [0.016, 0.0072], "angle_as_laid_between_film_shortest_in_plane_bond_and_face_shortest_repeat_degrees": 0.0, "k_mesh": [4, 2, 1], "crystals": ["PtCoO₂ is indexed in R-3m, with a = 2.811 Å, c = 17.763 Å, as DFT relaxed it. It started from the Materials Project's entry mp-19210, which PET-MAD relaxed first."], "structure_relaxed_by_PET_MAD": {"cell_angstrom": [[0.0, 6.14, 0.0], [-14.057, 0.0, 0.0], [0.0, 0.0, 29.716]], "elements": ["O", "O", "O", "O", "O", "Co", "Co", "Co", "Co", "Co", "Pt", "Pt", "Pt", "Pt", "Pt", "O", "O", "O", "O", "O", "O", "O", "O", "O", "O", "Co", "Co", "Co", "Co", "Co", "Pt", "Pt", "Pt", "Pt", "Pt", "O", "O", "O", "O", "O", "O", "O", "O", "O", "O", "Co", "Co", "Co", "Co", "Co", "Pt", "Pt", "Pt", "Pt", "Pt", "O", "O", "O", "O", "O", "O", "O", "O", "O", "O", "Co", "Co", "Co", "Co", "Co", "Pt", "Pt", "Pt", "Pt", "Pt", "O", "O", "O", "O", "O", "Tl", "Tl", "Tl", "Tl", "Tl", "Tl", "Tl", "Tl", "Tl", "Tl", "Tl", "Tl", "Tl", "Tl", "Tl", "Tl", "Tl", "Tl", "Tl", "Tl", "Tl", "Tl", "Tl", "Tl", "Tl", "Tl", "Tl", "Tl", "Tl", "Tl", "Tl", "Tl"], "positions_angstrom": [[-11.246, 3.188, 5.5], [-8.435, 3.188, 5.5], [-5.624, 3.188, 5.5], [-2.812, 3.188, 5.5], [-0.001, 3.188, 5.5], [-9.841, 4.258, 6.016], [-7.029, 4.258, 6.016], [-4.218, 4.258, 6.016], [-1.407, 4.258, 6.016], [-12.652, 4.258, 6.016], [-11.246, 1.312, 6.072], [-8.435, 1.312, 6.072], [-5.624, 1.312, 6.072], [-2.812, 1.312, 6.072], [-0.001, 1.312, 6.072], [-11.246, 5.479, 6.495], [-8.435, 5.479, 6.495], [-5.623, 5.479, 6.495], [-2.812, 5.479, 6.495], [-0.001, 5.479, 6.495], [-9.84, 3.852, 7.828], [-7.028, 3.852, 7.828], [-4.217, 3.852, 7.828], [-1.406, 3.852, 7.828], [-12.651, 3.852, 7.828], [-11.245, 5.004, 8.325], [-8.434, 5.004, 8.325], [-5.623, 5.004, 8.325], [-2.811, 5.004, 8.325], [0.0, 5.004, 8.325], [-9.839, 1.933, 8.358], [-7.028, 1.933, 8.358], [-4.217, 1.933, 8.358], [-1.405, 1.933, 8.358], [-12.651, 1.933, 8.358], [-9.84, 0.008, 8.867], [-7.028, 0.008, 8.867], [-4.217, 0.008, 8.867], [-1.406, 0.008, 8.867], [-12.651, 0.008, 8.867], [-11.243, 4.501, 10.155], [-8.432, 4.502, 10.157], [-5.622, 4.503, 10.158], [-2.812, 4.502, 10.156], [0.001, 4.5, 10.155], [-9.838, 5.64, 10.7], [-7.028, 5.64, 10.702], [-4.218, 5.64, 10.7], [-1.407, 5.639, 10.694], [-12.649, 5.639, 10.693], [-11.243, 2.563, 10.661], [-8.432, 2.563, 10.663], [-5.623, 2.564, 10.664], [-2.812, 2.563, 10.661], [-14.056, 2.563, 10.663], [-11.242, 0.644, 11.219], [-8.432, 0.645, 11.222], [-5.623, 0.646, 11.221], [-2.812, 0.644, 11.22], [0.0, 0.642, 11.214], [-9.846, 5.127, 12.539], [-7.028, 5.127, 12.545], [-4.208, 5.129, 12.54], [-1.401, 5.129, 12.527], [-12.651, 5.128, 12.526], [-11.252, 0.163, 13.067], [-8.436, 0.156, 13.076], [-5.62, 0.157, 13.074], [-2.803, 0.162, 13.07], [0.002, 0.169, 13.049], [-9.844, 3.168, 13.012], [-7.028, 3.171, 13.016], [-4.21, 3.172, 13.014], [-1.406, 3.171, 13.013], [-12.648, 3.17, 13.011], [-9.842, 1.259, 13.597], [-7.028, 1.259, 13.588], [-4.216, 1.261, 13.591], [-1.402, 1.269, 13.601], [-12.655, 1.27, 13.601], [-7.088, 7.932, 15.962], [-5.404, 4.696, 15.3], [-10.614, 8.033, 15.853], [-8.78, 4.724, 15.315], [-14.111, 8.133, 15.719], [-12.287, 4.905, 15.399], [-17.623, 8.002, 15.878], [-15.983, 4.871, 15.39], [-7.051, 4.792, 18.487], [-5.301, 7.846, 18.822], [-10.538, 4.802, 18.476], [-8.845, 7.843, 18.82], [-14.088, 4.821, 18.424], [-12.363, 7.86, 18.798], [-17.628, 4.8, 18.489], [-15.836, 7.86, 18.79], [-7.128, 8.954, 21.458], [-5.371, 5.884, 21.458], [-10.642, 8.954, 21.458], [-8.885, 5.884, 21.458], [-14.156, 8.954, 21.458], [-12.399, 5.884, 21.458], [-17.67, 8.954, 21.458], [-15.913, 5.884, 21.458], [-7.128, 4.861, 24.216], [-5.371, 7.93, 24.216], [-10.642, 4.861, 24.216], [-8.885, 7.93, 24.216], [-14.156, 4.861, 24.216], [-12.399, 7.93, 24.216], [-17.67, 4.861, 24.216], [-15.913, 7.93, 24.216]]}, "structure_relaxed_by_DFT": {"cell_angstrom": [[0.0, 6.14, 0.0], [-14.057, 0.0, 0.0], [0.0, 0.0, 29.716]], "elements": ["O", "O", "O", "O", "O", "Co", "Co", "Co", "Co", "Co", "Pt", "Pt", "Pt", "Pt", "Pt", "O", "O", "O", "O", "O", "O", "O", "O", "O", "O", "Co", "Co", "Co", "Co", "Co", "Pt", "Pt", "Pt", "Pt", "Pt", "O", "O", "O", "O", "O", "O", "O", "O", "O", "O", "Co", "Co", "Co", "Co", "Co", "Pt", "Pt", "Pt", "Pt", "Pt", "O", "O", "O", "O", "O", "O", "O", "O", "O", "O", "Co", "Co", "Co", "Co", "Co", "Pt", "Pt", "Pt", "Pt", "Pt", "O", "O", "O", "O", "O", "Tl", "Tl", "Tl", "Tl", "Tl", "Tl", "Tl", "Tl", "Tl", "Tl", "Tl", "Tl", "Tl", "Tl", "Tl", "Tl", "Tl", "Tl", "Tl", "Tl", "Tl", "Tl", "Tl", "Tl", "Tl", "Tl", "Tl", "Tl", "Tl", "Tl", "Tl", "Tl"], "positions_angstrom": [[-11.246, 3.188, 5.5], [-8.435, 3.188, 5.5], [-5.624, 3.188, 5.5], [-2.812, 3.188, 5.5], [-0.001, 3.188, 5.5], [-9.841, 4.258, 6.016], [-7.029, 4.258, 6.016], [-4.218, 4.258, 6.016], [-1.407, 4.258, 6.016], [-12.652, 4.258, 6.016], [-11.246, 1.312, 6.072], [-8.435, 1.312, 6.072], [-5.624, 1.312, 6.072], [-2.812, 1.312, 6.072], [-0.001, 1.312, 6.072], [-11.246, 5.479, 6.495], [-8.435, 5.479, 6.495], [-5.623, 5.479, 6.495], [-2.812, 5.479, 6.495], [-0.001, 5.479, 6.495], [-9.84, 3.852, 7.828], [-7.028, 3.852, 7.828], [-4.217, 3.852, 7.828], [-1.406, 3.852, 7.828], [-12.651, 3.852, 7.828], [-11.245, 5.004, 8.325], [-8.434, 5.004, 8.325], [-5.623, 5.004, 8.325], [-2.811, 5.004, 8.325], [0.0, 5.004, 8.325], [-9.839, 1.933, 8.358], [-7.028, 1.933, 8.358], [-4.217, 1.933, 8.358], [-1.405, 1.933, 8.358], [-12.651, 1.933, 8.358], [-9.84, 0.008, 8.867], [-7.028, 0.008, 8.867], [-4.217, 0.008, 8.867], [-1.406, 0.008, 8.867], [-12.651, 0.008, 8.867], [-11.245, 4.501, 10.166], [-8.434, 4.503, 10.167], [-5.623, 4.503, 10.167], [-2.812, 4.502, 10.166], [-0.0, 4.5, 10.166], [-9.838, 5.65, 10.704], [-7.028, 5.65, 10.708], [-4.218, 5.651, 10.705], [-1.408, 5.649, 10.7], [-12.65, 5.648, 10.7], [-11.245, 2.574, 10.684], [-8.432, 2.572, 10.68], [-5.624, 2.572, 10.681], [-2.812, 2.573, 10.683], [-14.057, 2.575, 10.689], [-11.245, 0.657, 11.209], [-8.433, 0.658, 11.212], [-5.624, 0.658, 11.213], [-2.812, 0.658, 11.209], [0.0, 0.656, 11.209], [-9.849, 5.149, 12.52], [-7.03, 5.148, 12.528], [-4.208, 5.149, 12.523], [-1.401, 5.151, 12.516], [-12.654, 5.151, 12.516], [-11.251, 0.175, 13.074], [-8.439, 0.164, 13.093], [-5.62, 0.163, 13.094], [-2.805, 0.172, 13.08], [0.001, 0.182, 13.059], [-9.842, 3.188, 13.002], [-7.029, 3.188, 13.013], [-4.212, 3.187, 13.004], [-1.406, 3.194, 13.018], [-12.65, 3.195, 13.023], [-9.844, 1.277, 13.592], [-7.029, 1.275, 13.596], [-4.214, 1.276, 13.593], [-1.4, 1.285, 13.589], [-12.655, 1.287, 13.59], [-7.106, 7.942, 15.975], [-5.398, 4.696, 15.308], [-10.631, 8.175, 15.836], [-8.793, 4.751, 15.335], [-14.125, 8.304, 15.703], [-12.358, 5.082, 15.44], [-17.633, 8.115, 15.879], [-15.937, 5.019, 15.427], [-7.112, 4.757, 18.431], [-5.319, 7.813, 18.713], [-10.611, 4.825, 18.416], [-8.896, 7.818, 18.705], [-14.144, 4.871, 18.39], [-12.398, 7.889, 18.65], [-17.674, 4.813, 18.424], [-15.85, 7.876, 18.659], [-7.104, 8.886, 21.231], [-5.346, 5.816, 21.231], [-10.618, 8.886, 21.231], [-8.861, 5.816, 21.231], [-14.132, 8.886, 21.231], [-12.375, 5.816, 21.231], [-17.646, 8.886, 21.231], [-15.889, 5.816, 21.231], [-7.104, 4.793, 23.989], [-5.346, 7.863, 23.989], [-10.618, 4.793, 23.989], [-8.861, 7.863, 23.989], [-14.132, 4.793, 23.989], [-12.375, 7.863, 23.989], [-17.646, 4.793, 23.989], [-15.889, 7.863, 23.989]]}, "work_of_adhesion_is_capped": "The calculated work to part is larger than the metal's own work of cohesion, so the work of adhesion is the latter. The work to part is the interface's, and a margin of under about 0.1 J/m² doesn't settle which would break first.", "run_times": ["search of a film's placings with PET-MAD (112 atoms): 75 s on 16 vCPUs (Intel Xeon).", "r²SCAN+rVV10 relaxation of a slab, 5 runs (32 to 112 atoms): 49 to 471 s each on 16 vCPUs (AMD EPYC, Intel Xeon)."]}